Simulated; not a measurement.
{"formula": "TlIn2AcI6", "space_group": "R3", "property": "orbital make-up of the electronic states", "method": {"name": "r²SCAN+rVV10, with Löwdin's projections of the states", "program": "our DFT code", "known_error": "In our tests on 61 crystals, our DFT code and VASP agreed within 0.05 eV on a centre and 1 point on a share nine times in ten, but another choice of orbitals often changes a share by 10 to 60% of itself, and typically moves a centre by 0.1 eV, or by 0.3 for an early metal's d and 0.7 for a metal's p."}, "notes": ["Our DFT code projects the states on free atoms' orbitals, made orthogonal by Löwdin's method, and our own script averages over energy, so counts and shares are approximate.", "A shell's centre is the mean energy of the middle 80% of its filled states, over all its element's atoms, and its marks are the means around their 10% and 90% points. Its count includes its share of the bonds, so a formally empty shell has one too.", "Energies are from the valence-band top, and states are counted down to −12 eV, or −17 for Tl 6s, Tl 6p, In 5s, In 5p, Ac 6d and I 5p. A shell may have gaps between its marks, so its centre is a mean and needn't be a level. Weight in a distant band can pull a mark far out, and the centre too.", "The shares of the highest filled and the lowest empty state are means over any states that are degenerate with them. Those within 0.3 eV can differ, since a flatter band nearby can outweigh that state.", "The rest of the states lies in shells that aren't named, such as most elements' outer s, or in no orbital, as between the atoms. Most metals' empty p shells aren't projected on, so their neighbours' counts and shares take in part of that weight.", "The d shell of Ac is wide enough to take in part of the neighbours' states, so its weight in the filled states can be too high.", "The f shell of Ac is empty in the free atom, so its count is mixed in from other states, and its weight in the filled states depends much on the projection.", "These states are calculated without spin–orbit coupling, which would split I 5p, In 5p and Tl 6p.", "The remaining notes are on the crystal's structure and ground state.", "Without spin–orbit coupling, the gap in r²SCAN+rVV10 of a halide of Tl or Pb is typically about 10% too narrow.", "With spin–orbit coupling a gap in r²SCAN+rVV10 is usually too narrow, so it needn't be nearer the real one than the gap without."], "caution": "The crystal's structure or ground state is in some doubt; see the notes after the results.", "structure": {"cell": {"a": 8.772, "c": 21.362}, "sites": [["Tl", "3a", 0, 0, 0], ["In", "3a", 0, 0, 0.2086], ["In", "3a", 0, 0, 0.7247], ["Ac", "3a", 0, 0, 0.5161], ["I", "9b", 0.0104, 0.3865, 0.773], ["I", "9b", 0.0557, 0.6823, 0.2818]], "relaxed_in": "r²SCAN+rVV10", "starting_structure": "a calculated one from the Alexandria database"}, "values": {"filled_shells": {"Tl 6s": {"electrons_per_atom": 2.0, "centre_eV": -4.57, "lower_mark_eV": -5.3, "upper_mark_eV": -1.1}, "Tl 6p": {"electrons_per_atom": 0.9, "centre_eV": null, "lower_mark_eV": null, "upper_mark_eV": -1.8}, "In 5s": {"electrons_per_atom": 2.0, "centre_eV": -2.72, "lower_mark_eV": -4.5, "upper_mark_eV": -0.3}, "In 5p": {"electrons_per_atom": 0.9, "centre_eV": null, "lower_mark_eV": null, "upper_mark_eV": -1.6}, "Ac 6d": {"electrons_per_atom": 1.8, "centre_eV": null, "lower_mark_eV": null, "upper_mark_eV": -1.2}, "Ac 5f": {"electrons_per_atom": 0.4, "centre_eV": -1.88, "lower_mark_eV": -3.6, "upper_mark_eV": -0.7}, "I 5p": {"electrons_per_atom": 5.2, "centre_eV": -2.09, "lower_mark_eV": -3.4, "upper_mark_eV": -1.1}}, "shares_within_0.3_eV_of_the_valence_band_top_percent": {"I 5p": 49, "In 5s": 41, "Ac 6d": 4, "In 5p": 2, "Ac 5f": 1, "Tl 6s": 1, "the rest": 2}, "shares_within_0.3_eV_of_the_conduction_band_bottom_percent": {"In 5p": 37, "Ac 6d": 26, "Tl 6p": 20, "I 5p": 5, "Ac 5f": 1, "the rest": 10}, "shares_of_the_highest_filled_state_percent": {"I 5p": 46, "In 5s": 43, "Ac 6d": 4, "In 5p": 3, "Ac 5f": 1, "Tl 6p": 1, "the rest": 1}, "shares_of_the_lowest_empty_state_percent": {"Tl 6p": 41, "In 5p": 39, "I 5p": 5, "Ac 5f": 2, "In 5s": 2, "the rest": 11}}, "ground_state": {"method": "r²SCAN+rVV10", "program": "our DFT code", "energy_above_hull_meV_per_atom": 91, "magnetic_order": "none"}, "notes_on_the_results": {"notes": ["Part of Tl 6p lies far down, among the s bands, which pull its lower mark down to −12.2 eV, and can pull its centre too, which comes out at −4.04 eV, so neither is given as a value.", "Part of In 5p lies far down, among the s bands, which pull its lower mark down to −12.2 eV, and can pull its centre too, which comes out at −3.70 eV, so neither is given as a value.", "Part of Ac 6d lies far down, among the s bands, which pull its lower mark down to −12.3 eV, and can pull its centre too, which comes out at −3.59 eV, so neither is given as a value.", "The remaining notes are on the crystal's structure and ground state.", "The crystal's relaxation moved far from the starting structure."]}, "run_times": {"this_property": ["Our DFT code, r²SCAN+rVV10 single point with density of states (10 atoms, 4×4×4 k-mesh, 8×8×8 k-mesh for the density of states): 98 s on 16 vCPUs (Intel Xeon)."]}}